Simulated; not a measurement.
{"formula": "In3GaO6", "space_group": "Cmc2_1", "property": "Seebeck coefficient against doping and temperature", "of": {"carriers": "holes"}, "method": {"name": "Boltzmann equation at a constant relaxation time, on r²SCAN's bands with spin–orbit coupling", "program": "The DFT code and BoltzTraP2 26.3.1", "known_error": "In our only tests with gaps over 1 eV in r²SCAN, on three oxides and TiCoSb, whose gaps reach 2.2 eV, it fell short of all 14 measured coefficients, typically by a third."}, "notes": ["BoltzTraP2 interpolated the bands from 146 k-points that symmetry leaves distinct, and misses further points near the edges by about 1 meV.", "Each mass is that of one parabolic band with as many holes and the same conductivity or Seebeck coefficient.", "While one sign of carrier conducts, the coefficient depends on how the relaxation time changes with energy, and not on its length. The second set of values has scattering in proportion to the density of states, which in doped crystals missed measurements by more, nearly always falling short, and sometimes had the wrong sign.", "The highest power factor is sought among the dopings of 10¹⁷ to 10²¹ per cm³ that give the coefficient the carriers' own sign, and leave the Fermi level within 0.5 eV of the gap.", "Doping only moves the Fermi level in the static crystal's bands, which is crude at 10²¹ per cm³. Phonon drag and polarons are left out, and whether the crystal can be so doped or so heated isn't calculated.", "The remaining notes are on the crystal's structure and ground state.", "The gap of an oxide of Zn, Cd, In or tetravalent Sn in r²SCAN is often half the real one."], "caution": "Some of these results are doubtful; see the notes after them.", "values": {"net_doping_per_cm3": [1e+18, 1e+19, 1e+20, 1e+21], "seebeck_coefficient_microvolt_per_K": {"300 K": [688, 489, 292, 95], "600 K": [736, 538, 339, 136], "900 K": [756, 568, 370, 171]}, "seebeck_coefficient_with_scattering_by_density_of_states_microvolt_per_K": {"300 K": [668, 471, 285, 126], "600 K": [751, 553, 355, 151], "900 K": [358, 562, 368, 158]}, "seebeck_coefficient_by_axis_microvolt_per_K": {"a": {"300 K": [623, 425, 230, 34], "600 K": [737, 540, 346, 225], "900 K": [800, 733, 541, 381]}, "b": {"300 K": [627, 428, 230, 26], "600 K": [672, 474, 274, 73], "900 K": [569, 534, 339, 172]}, "c": {"300 K": [692, 494, 296, 97], "600 K": [738, 539, 340, 135], "900 K": [759, 564, 365, 163]}}, "conductivity_over_relaxation_time_1e18_per_ohm_m_s": {"300 K": [0.013, 0.13, 1.3, 12], "600 K": [0.012, 0.12, 1.2, 12], "900 K": [0.012, 0.11, 1.1, 11]}, "conductivity_over_relaxation_time_by_axis_1e18_per_ohm_m_s": {"a": {"300 K": [0.0011, 0.01, 0.096, 0.52], "600 K": [0.00068, 0.0068, 0.066, 0.54], "900 K": [0.001, 0.0097, 0.098, 1.2]}, "b": {"300 K": [0.0015, 0.015, 0.14, 0.73], "600 K": [0.00087, 0.0087, 0.083, 0.54], "900 K": [0.00071, 0.0064, 0.062, 0.48]}, "c": {"300 K": [0.035, 0.35, 3.5, 35], "600 K": [0.035, 0.35, 3.5, 34], "900 K": [0.033, 0.33, 3.3, 31]}}, "undoped_seebeck_coefficient_microvolt_per_K": {"900 K": -602}, "undoped_seebeck_coefficient_with_scattering_by_density_of_states_microvolt_per_K": {"900 K": -698}, "undoped_seebeck_coefficient_by_axis_microvolt_per_K": {"a": {"900 K": -741}, "b": {"900 K": -746}, "c": {"900 K": -381}}, "undoped_conductivity_over_relaxation_time_1e18_per_ohm_m_s": {"900 K": 0.0032}, "undoped_conductivity_over_relaxation_time_by_axis_1e18_per_ohm_m_s": {"a": {"900 K": 0.003}, "b": {"900 K": 0.0028}, "c": {"900 K": 0.0037}}, "undoped_carriers_of_each_sign_per_cm3": {"900 K": 2.3e+16}, "fermi_level_below_the_valence_band_top_eV": {"300 K": [-0.14, -0.08, -0.02, 0.07], "600 K": [-0.33, -0.21, -0.09, 0.06], "900 K": [-0.53, -0.36, -0.17, 0.04]}, "conductivity_mass_in_electron_masses": {"300 K": [2.2, 2.2, 2.3, 2.3], "600 K": [2.3, 2.3, 2.3, 2.4], "900 K": [2.5, 2.5, 2.5, 2.6]}, "seebeck_mass_in_electron_masses": {"300 K": [4.5, 4.5, 4.4, 3.4], "600 K": [3.3, 3.3, 3.2, 2.7], "900 K": [2.8, 2.8, 2.7, 2.5]}, "highest_power_factor_over_relaxation_time_1e10_W_per_m_K2_s": {"300 K": 15, "600 K": 23, "900 K": 32}, "doping_at_that_power_factor_per_cm3": {"300 K": 4e+20, "600 K": 6e+20, "900 K": 9e+20}, "seebeck_coefficient_at_that_power_factor_microvolt_per_K": {"300 K": 175, "600 K": 181, "900 K": 178}, "gap_of_these_bands_eV": 1.32}, "structure": {"cell": {"a": 8.538, "b": 10.866, "c": 5.226}, "sites": [["In", "4a", 0, 0.1008, 0], ["In", "8b", 0.1937, 0.3929, 0.0565], ["Ga", "4a", 0, 0.3061, 0.5945], ["O", "4a", 0, 0.2938, 0.2469], ["O", "4a", 0, 0.4512, 0.7831], ["O", "8b", 0.1588, 0.2278, 0.7785], ["O", "8b", 0.1634, 0.0256, 0.2713]], "relaxed_in": "r²SCAN", "starting_structure": "a calculated one from the Alexandria database"}, "ground_state": {"method": "r²SCAN", "program": "dft", "energy_above_hull_meV_per_atom": 83, "magnetic_order": "none"}, "notes_on_the_results": {"notes": ["The undoped crystal's own electrons and holes change the coefficient by 10 μV/K or more up to 10¹⁸ per cm³ at 900 K, and the second set's often at heavier doping and lower temperature too. Those values hang on the gap, and on giving electrons and holes the same relaxation time. r²SCAN usually makes a gap too narrow. HSE06 gives these bands a gap of 2.24 eV.", "The bands have a gap of 1.32 eV, against a gap of 1.31 eV without spin–orbit coupling.", "Within 0.3 eV of their top, the valence bands have maxima at Γ (one valley) and at the zone-boundary point k = (0, 1, 0) (one valley, 0.27 eV lower). Here k is in the reciprocal axes of the conventional cell. Valleys with a barrier of under 15 meV between them count as one.", "The undoped values hang on the gap, and the coefficient above all on the assumption that electrons and holes have the same relaxation time. At 900 K they hold only for a perfect crystal, since a real one's defects can outnumber so few carriers. At 900 K the coefficient can be tens of μV/K off, since the sums count no state over 18 kT from the Fermi level. At 300 and 600 K the gap is too wide for the sums to give them.", "The values without an axis are for grains of all orientations side by side. It can conduct under 5% as well along a and along b as it does at best, so the coefficient there is of little use, and a few carriers of the other sign can set it.", "The remaining notes are on the crystal's structure and ground state.", "Another structure of this formula, one from Alexandria in space group R-3, lies 64 meV per atom below the crystal."]}, "run_times": {"this_property": ["r²SCAN+SOC single point with band energies, 3 runs (20 atoms, 48 k-points): from 30 s (bands at 29 k-points) to 58 s (bands at 106 k-points) on 16 vCPUs (AMD EPYC), summing to 2.1 min.", "BoltzTraP2, band interpolation and Boltzmann transport (20 atoms, 22 bands, 146 irreducible k-points): 6 s on 4 vCPUs (AMD EPYC).", "BoltzTraP2, band interpolation and search for valleys (20 atoms, 22 bands, 146 irreducible k-points): 3 s on 4 vCPUs (AMD EPYC).", "Together these used 34 vCPU-minutes."]}}